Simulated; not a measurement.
{"title": "A matched pair for the selective deposition of Ru: Ru(tmm)(CO)₃, with AcOH as the inhibitor, on Ru(0001) and on HfO₂", "precursor": "Ru(tmm)(CO)₃ [tricarbonyl(trimethylenemethane)ruthenium]", "inhibitor": "AcOH [acetic acid]", "co-reactant": "H₂ [hydrogen]", "series": ["Selective deposition: each precursor, after AcOH [acetic acid], on two surfaces. The first is bare Ru(0001), and the second is amorphous HfO₂ with 6.7 OH per nm²", "Selective deposition: Ru(tmm)(CO)₃ [tricarbonyl(trimethylenemethane)ruthenium], after each inhibitor, on two surfaces. The first is bare Ru(0001), and the second is amorphous HfO₂ with 6.7 OH per nm²", "Selective deposition: Ru(tmm)(CO)₃ [tricarbonyl(trimethylenemethane)ruthenium], after AcOH [acetic acid], on two surfaces. The first is bare Ru(0001), and the second is each member in turn"], "method": "Plane-wave PAW DFT, on periodic slabs. Learned potentials quenched any glass and proposed the poses and paths, and r²SCAN+rVV10 refined the lowest, so it gives the structures, bond lengths and charges. The other functionals' energies are single points on those structures, with hybrids only where the slab has a gap. A lower pose or path may exist, and only a few sorts of first reaction were searched. On a layer those were up to three sorts at what is left of the surface, and one attack on the inhibitor.", "known_errors": "Such calculations failed our test of whether they predict a measured selectivity. A kinetic rule, which we fixed beforehand, turned their energies into a call of growth on one surface, on the other, or with no selectivity. It was right for 22 of 50 published cases (44%), where always saying “no selectivity” is right for 25. Of the 25 selective cases it got 6 and had 3 backwards, and it called 9 of the other 25 selective. Where all the functionals agreed it was right for 19 of 38. On 24 further cases it got 11, as does that same guess. This tests the slabs, the energies and that rule together, and says nothing of any one energy's accuracy. The simpler comparisons of rates that are given here weren't tested themselves, and neither they nor the methods' agreement should be read as a forecast of whether or where a film grows. Each surface is one small, ideal patch, which is taken to stay as it is. A rate is that of the most reactive site that was found, however scarce, so a face with few such sites can seem as reactive as one with many. Steps, grain boundaries, dirt, later reactions, the precursor's decomposition in the gas and the growth of nuclei are left out, so a ratio of first steps' rates isn't a film's selectivity. This method's transition states missed our check against measurements: r²SCAN+rVV10 put 18 of 19, mostly of small molecules on silicon and metals, lower against the gas than experiments do, and was off by 0.38 eV on average (76% of their mean size, or 3.7 decades in a rate at 250 °C), and rev-vdW-DF2 by 0.30 eV (59%). A second check judged r²SCAN+rVV10's mean errors by pass marks that we fixed beforehand. Its measurements are mostly of small molecules, and its desorptions mostly of weakly bound ones, near 200 K. The 55 free-energy barriers to desorption from metals were 22% off, mostly too high, which passes, but is no better than guessing one value for all (rev-vdW-DF2 was 30% off, mostly too low, and misses). Without Au and Ag r²SCAN+rVV10's error is 32%, which would miss. The 31 on bare oxides and graphite were 18% off, which passes (rev-vdW-DF2 was 29% off, and misses). The 20 prefactors of desorption were 1.5 decades off, mostly too high, which only just passes, but is no better than guessing one value for all. The 16 free-energy barriers to a first reaction on metals were 26% off, mostly too low, which misses (rev-vdW-DF2 was 26% off, mostly too low, and misses). The 14 free-energy barriers to a layer's decomposition on metals were 51% off, mostly too high, which misses, and is no better than guessing one value for all (rev-vdW-DF2 was 50% off, and misses). The worst was four times too high, in a perfect layer that left its fragments no free site, and 3 more layers gave no value. The 10 chances that a precursor reacts at a collision were 4.2 decades off, too high in 8, which misses, and is no better than guessing one value for all (rev-vdW-DF2 was 4.0 decades off, too high in 8, and misses). About half of those references are our estimates from the dose that saturates a face, whereas the calculation is for its best site. The 12 chances that H₂ or CH₄ reacts at a collision with a metal were 1.6 decades off, too high in 12, which passes (rev-vdW-DF2 was 1.0 decades off, too high in 10, and passes). The 43 full layers' densities were 27% off, which misses. On metals the outcome was right for 42 of 43 molecules that react on heating, and 18 of 27 that leave whole, which misses. Another 5 of its slowest cases hadn't ended. No rate was checked for a precursor of Mo, Ru or Hf, on a native oxide, or for any precursor on a layer.", "definitions": "Energies are electronic ones, in eV, with no zero-point term. A binding energy, a top and a reaction energy count from the surface and the molecule apart, and are negative where they lie lower. A reaction's top is its highest saddle, or what stands in for one, and its products may lie higher still. Its barrier is that top above the whole molecule's bound state, as it's given. No barrier was searched between that state and the gas or a path's start, so the desorption barrier is taken as the binding's size. A reaction's values are those of the site where its path was followed, and its product may lie lower at another. A table of the fastest reaction's rates takes each method's own fastest at each temperature. But on a layer each reaction's way in from the gas was followed too, and gives the top where it's the harder step. A layer's loss counts from the intact layer, with any co-reactant apart. It's that of one of the better-held molecules, so a weaker one may go sooner, and the last ones later. A method that has no value for it is given r²SCAN+rVV10's in the fates. Those and the uptakes are a freshly dosed layer's, before any co-reactant. A star marks what is bound to the surface, and ·H a molecule or ligand that has taken up a hydrogen.", "rates": {"about": "Rates are by transition-state theory, from each named method's energies on r²SCAN+rVV10's structures, with a value for each temperature. The spread is the range of the methods' logarithms. rev-vdW-DF2 and optB88-vdW are close kin, so their agreement shows little. Gases are ideal, with their translation, rigid rotation, symmetry number and spin. Calculated vibrations are r²SCAN+rVV10's harmonic ones, of the whole molecule and of the surface's light atoms that it engages. A small imaginary one counts as real, and any under 50 cm⁻¹ is raised to that. Estimated vibrations come from a rule of ours, which turns a gas's rigid motions into soft vibrations and is fitted to calculated ones, so their prefactors are only typical ones. On 919 calculated states, most of them outside that fit, it misses the free energy's thermal part by 12% on average (about 13-fold in a rate at 280 °C), and by far more with bulky ligands, so it's shifted to match a like calculated state where there is one. For a bulky precursor that is bonded or reacting on an insulator's layer, that shift instead comes from fits of ours to how tightly its structure is held, made on about 4,000 calculated states. With each face left out in turn, they miss those states' thermal part by 5% on average (about threefold in a rate at 250 °C). They're less sure in the most crowded states, and at a top that is no saddle. On a conductor's layer the same fits are used, and are less sure, since they were made on insulators. They're corrected there by half of their mean miss on the clean face, for that precursor or else for others. Every site is taken to cover 0.2 nm², to match the calculated one, to ignore its neighbours and to trap each molecule that strikes it while it's empty. Desorption follows from that by detailed balance. “At once” marks a constant over kT/h, about 10¹³ s⁻¹, where this theory fails and no spread is given. A reaction's rate is how fast an unreacted site is converted for good, if that were its only reaction. A product can fall back until its by-product leaves, or until a further step uses it up, which is assumed to take a second. Only the time that a site spends unreacted is counted, so a rate can exceed that step's. A reaction with no barrier, whose product lies below the bound molecule, is taken straight from the gas, with no wait as that molecule, so its rate is an upper limit. A layer's group that leaves as a molecule counts as lost only once it's in the gas. An H atom that splits off an arriving molecule on a metal is assumed not to return. The rate includes the wait for a molecule, so it can't exceed the collisions, and methods that all reach that limit may still differ on the barrier. Tunnelling, other conformers and a weakly bound molecule's free gliding are left out, so the spread isn't the whole error. These are single steps on an ideal face, and not rates of growth.", "celsius": [150, 250, 350], "pressures_Pa": {"precursor": 10, "inhibitor": 100, "co-reactant": 100}}, "surfaces": {"Ru(0001)": {"is": "bare Ru(0001)", "work_function_eV": {"r²SCAN+rVV10": 5.15}}, "HfO₂": {"is": "amorphous HfO₂ with 6.7 OH per nm²", "note": "This is one patch of 1.2 nm² of one glass, whose sites differ from each other and from other patches'.", "slab's_band_edges_from_the_vacuum_eV": {"r²SCAN+rVV10": {"highest_filled": -5.69, "lowest_empty": -1.4}, "HSE06-D3(BJ)": {"highest_filled": -6.39, "lowest_empty": -1.07}}}}, "precursor_on_the_clean_surfaces": {"Ru(0001)": {"cell": "1.01 nm², 64 atoms before the gas, 3×3 k-points and 540 eV", "doubts": ["Some of these results are doubtful; see the notes after them."], "whole_molecule": {"held_by": "10 bonds between its C and the face's Ru, 3 bonds between its Ru and the face's Ru and 1 bond between its O and the face's Ru", "shortest_distances_Å": {"its C to the face's Ru": 2.0, "its Ru to the face's Ru": 2.66, "its O to the face's Ru": 2.19}, "its_most_stretched_bond": "Ru–C, by 61%", "bader_charge_of_the_bound_molecule_e": -1.39, "binding_energy_eV": {"r²SCAN+rVV10": -4.17, "rev-vdW-DF2": -3.54, "optB88-vdW": -3.2, "spread": "0.97 eV (23%)"}, "vibrations": "calculated", "desorption": {"log10_prefactor_per_second_at_250_C": 18.9, "log10_rate_constant_per_second": {"r²SCAN+rVV10": [-32.3, -22.5, -15.8], "rev-vdW-DF2": [-24.7, -16.3, -10.7], "optB88-vdW": [-20.7, -13.1, -8.0], "spread": [11.6, 9.4, 7.8]}}}, "fastest_reaction_by_r²SCAN+rVV10_at_250_C": {"equation": "Ru(tmm)(CO)₃ → C₇H₅O₃Ru* + H*, by C–H scission", "doubts": ["Its top is the highest structure on the lowest way through all that DFT's search calculated, and may be no true saddle.", "Some of these results are doubtful; see the notes after them."], "sort": "scission of one of its C–H bonds", "lengths_at_its_top_Å": {"C–H, parting": 1.57}, "bader_charge_of_the_gas's_atoms_at_its_end_e": -1.74, "barrier_eV": {"r²SCAN+rVV10": 0.26, "rev-vdW-DF2": 0.26, "optB88-vdW": 0.31, "spread": "0.05 eV (19%)"}, "top_eV": {"r²SCAN+rVV10": -3.91, "rev-vdW-DF2": -3.27, "optB88-vdW": -2.89, "spread": "1.02 eV (26%)"}, "vibrations": "calculated", "log10_prefactor_per_second_at_250_C": 13.1, "notes_on_the_results": {"doubts": ["An approximate top stands in for its transition state, so its rate is rough."]}}, "other_reactions": [{"equation": "Ru(tmm)(CO)₃ → Ru(tmm)(CO)₂* + CO*", "doubts": ["Some of these results are doubtful; see the notes after them."], "notes_on_the_results": {"doubts": ["At 250 °C its product mostly falls back.", "Its top has no imaginary vibration among the atoms that were moved, so it's very flat, or needs more of the face to move.", "Its reaction energy is that of a lower form of the product, to which no way was calculated."]}}], "notes_on_the_results": {"doubts": ["The bound molecule has a bond far longer than in the gas (Ru–C, by 61%), so it's only loosely called whole. Its binding, and the barriers that count from it, are those of a molecule that has already opened or partly come apart."]}}}, "inhibitor_on_the_clean_surfaces": {"Ru(0001)": {"cell": "1.01 nm², 64 atoms before the gas, 3×3 k-points and 540 eV", "whole_molecule": {"held_by": "1 bond between its O and the face's Ru", "shortest_distances_Å": {"its O to the face's Ru": 2.15}, "its_most_stretched_bond": "O–H, by 4%", "bader_charge_of_the_bound_molecule_e": -0.04, "binding_energy_eV": {"r²SCAN+rVV10": -1.11, "rev-vdW-DF2": -0.92, "optB88-vdW": -0.95, "spread": "0.19 eV (17%)"}, "vibrations": "calculated", "desorption": {"log10_prefactor_per_second_at_250_C": 16.7, "log10_rate_constant_per_second": {"r²SCAN+rVV10": [4.2, 6.6, 8.2], "rev-vdW-DF2": [6.4, 8.4, 9.7], "optB88-vdW": [6.1, 8.1, 9.5], "spread": [2.2, 1.8, 1.5]}}}, "fastest_reaction_by_r²SCAN+rVV10_at_250_C": {"equation": "AcOH → OAc* + H*, by O–H scission", "doubts": ["Some of these results are doubtful; see the notes after them."], "sort": "scission of its O–H bond", "lengths_at_its_top_Å": {"O–H, parting": 1.25}, "bader_charge_of_the_gas's_atoms_at_its_end_e": -0.89, "barrier_eV": {"r²SCAN+rVV10": 0.39, "rev-vdW-DF2": 0.41, "optB88-vdW": 0.44, "spread": "0.05 eV (13%)"}, "top_eV": {"r²SCAN+rVV10": -0.72, "rev-vdW-DF2": -0.51, "optB88-vdW": -0.51, "spread": "0.21 eV (29%)"}, "reaction_energy_eV": {"r²SCAN+rVV10": -2.26, "rev-vdW-DF2": -1.93, "optB88-vdW": -1.94, "spread": "0.33 eV (15%)"}, "vibrations": "calculated and estimated", "log10_prefactor_per_second_at_250_C": 12.8, "notes_on_the_results": {"doubts": ["Its reaction energy is that of a lower form of the product, to which no way was calculated."]}}, "log10_rate_of_the_fastest_reaction_per_site_per_second": {"r²SCAN+rVV10": [5.5, 5.5], "rev-vdW-DF2": [5.5, 5.5], "optB88-vdW": [5.5, 5.5]}, "other_reactions": [{"equation": "AcOH → C₂H₃O₂* + H*, by C–H scission", "doubts": ["Some of these results are doubtful; see the notes after them."], "r²SCAN+rVV10": {"reaction_energy_eV": -1.68}, "notes_on_the_results": {"doubts": ["Its reaction energy is that of a lower form of the product, to which no way was calculated."]}}]}, "HfO₂": {"cell": "1.19 nm², 105 atoms before the gas, 1×1 k-points and 540 eV", "whole_molecule": {"held_by": "1 bond between its O and the face's Hf and 1 hydrogen bond between its H and the face's O", "shortest_distances_Å": {"its O to the face's Hf": 2.34, "its H to the face's O": 1.51}, "its_most_stretched_bond": "O–H, by 7%", "bader_charge_of_the_bound_molecule_e": -0.03, "binding_energy_eV": {"r²SCAN+rVV10": -1.33, "rev-vdW-DF2": -1.14, "optB88-vdW": -1.29, "HSE06-D3(BJ)": -1.31, "ωB97M-V": -1.31, "spread": "0.19 eV (14%)"}, "vibrations": "calculated", "desorption": {"log10_prefactor_per_second_at_250_C": 17.5, "log10_rate_constant_per_second": {"r²SCAN+rVV10": [2.5, 7.3], "rev-vdW-DF2": [4.8, 7.2, 8.9], "optB88-vdW": [3.0, 5.8, 7.7], "HSE06-D3(BJ)": [2.8, 5.6, 7.5], "ωB97M-V": [2.7, 5.6, 7.5]}}}, "fastest_reaction_by_r²SCAN+rVV10_at_250_C": {"equation": "OH* + AcOH → OAc* + H₂O", "sort": "condensation of its O–H with the face's O–H group", "lengths_at_its_top_Å": {"O–H, parting": 1.2, "H–O, forming": 1.23, "Hf–O, forming": 2.49}, "barrier_eV": {"r²SCAN+rVV10": 0.17, "rev-vdW-DF2": 0.2, "optB88-vdW": 0.23, "HSE06-D3(BJ)": 0.21, "ωB97M-V": 0.27, "spread": "0.10 eV (59%)"}, "top_eV": {"r²SCAN+rVV10": -1.16, "rev-vdW-DF2": -0.94, "optB88-vdW": -1.06, "HSE06-D3(BJ)": -1.1, "ωB97M-V": -1.04, "spread": "0.22 eV (19%)"}, "reaction_energy_with_the_by_product_in_the_gas_eV": {"r²SCAN+rVV10": -0.66, "rev-vdW-DF2": -0.55, "optB88-vdW": -0.63, "HSE06-D3(BJ)": -0.63, "ωB97M-V": -0.67, "spread": "0.12 eV (18%)"}, "desorption_barrier_of_the_by_product_eV": {"r²SCAN+rVV10": 0.53, "rev-vdW-DF2": 0.41, "optB88-vdW": 0.46, "HSE06-D3(BJ)": 0.51, "ωB97M-V": 0.46, "spread": "0.12 eV (23%)"}, "vibrations": "calculated and estimated", "log10_prefactor_per_second_at_250_C": 13.1}, "log10_rate_of_the_fastest_reaction_per_site_per_second": {"r²SCAN+rVV10": [5.5, 5.5], "rev-vdW-DF2": [5.5, 5.5], "optB88-vdW": [5.5, 5.5], "HSE06-D3(BJ)": [5.5, 5.5], "ωB97M-V": [5.5, 5.5]}, "other_reactions": [{"equation": "AcOH → OAc* + H*, by O–H scission", "r²SCAN+rVV10": {"reaction_energy_eV": -1.57}, "notes_on_the_results": {"doubts": ["No barrier was found.", "At 250 °C its product mostly falls back."]}}]}}, "inhibitor_layers": {"Ru(0001)": {"form": "a layer of C₂H₃O₂ from AcOH, held by O–Ru bonds (AcOH → C₂H₃O₂* + ½ H₂)", "molecules_in_the_cell": 12, "molecules_per_nm2": 7.6, "height_Å": 4.6, "bonds_to_the_face": {"O–Ru": {"for_each_molecule": 2.0, "mean_Å": 2.08}}, "share_of_the_face_hidden_from_above": 0.99, "widest_opening_from_above_Å": 0.4, "widest_opening_with_one_missing_Å": 2.1, "energy_of_adding_the_first_eV": {"r²SCAN+rVV10": -1.55, "rev-vdW-DF2": -1.35, "optB88-vdW": -1.44, "spread": "0.20 eV (13%)"}, "loss_by_heat": {"equation": "C₂H₃O₂* → C₂H₃O* + O*", "doubts": ["An acid's layer on a metal may also decompose by C–H scission, which wasn't searched, and so may go far sooner than this.", "Some of these results are doubtful; see the notes after them."], "top_eV": {"r²SCAN+rVV10": 2.78, "rev-vdW-DF2": 2.71, "optB88-vdW": 2.79, "spread": "0.08 eV (3%)"}, "reaction_energy_eV": {"r²SCAN+rVV10": 2.07, "rev-vdW-DF2": 2.01, "optB88-vdW": 2.04, "spread": "0.06 eV (3%)"}, "vibrations": "calculated and estimated", "log10_rate_of_crossing_its_top_per_molecule_per_second": {"r²SCAN+rVV10": [-19.1, -12.9, -8.7], "rev-vdW-DF2": [-18.3, -12.3, -8.2], "optB88-vdW": [-19.3, -13.0, -8.8], "spread": [1.0, 0.7, 0.6]}, "notes_on_the_results": {"doubts": ["By r²SCAN+rVV10 at 250 °C its product mostly falls back, so its rate of crossing is an upper limit on its decomposing by this path.", "In C₂H₃O₂* → C₂H₃O* + O* nothing was followed to the gas. Its products lie where the path ended, which may be far above their lowest places. So the molecule may decompose nearly as fast as it crosses that top."]}}, "loss_by_H₂": {"equation": "C₂H₃O₂* + H₂ → AcOH + H*", "doubts": ["Some of these results are doubtful; see the notes after them."], "reaction_energy_with_the_by_product_in_the_gas_eV": {"r²SCAN+rVV10": 1.78, "rev-vdW-DF2": 1.55, "optB88-vdW": 1.76, "spread": "0.23 eV (13%)"}, "vibrations": "calculated", "notes_on_the_results": {"doubts": ["This is of H₂'s binding. The face has rearranged under the bound molecule, in that 1 of its Ru–O bonds parted. The binding includes that, and no barrier to it was searched for."]}}}, "HfO₂": {"height_Å": 2.2, "bonds_to_the_face": {"C–Hf": {"for_each_molecule": 0.2, "mean_Å": 2.74}, "O–Hf": {"for_each_molecule": 2.4, "mean_Å": 2.26}}, "share_of_the_face_hidden_from_above": 0.95, "widest_opening_with_one_missing_Å": 1.4, "energy_of_adding_the_first_eV": {"r²SCAN+rVV10": -0.66, "rev-vdW-DF2": -0.55, "optB88-vdW": -0.63, "HSE06-D3(BJ)": -0.63, "ωB97M-V": -0.67, "spread": "0.12 eV (18%)"}, "loss_by_H₂": {"equation": "C₂H₃O₂* + H₂ → AcOH + H*", "doubts": ["Its top is the highest structure on the lowest way through all that DFT's search calculated, and may be no true saddle.", "Where a top has no imaginary vibration, its softest one is taken as the reaction's.", "Some of these results are doubtful; see the notes after them."], "reaction_energy_with_the_by_product_in_the_gas_eV": {"r²SCAN+rVV10": 2.56, "rev-vdW-DF2": 2.29, "optB88-vdW": 2.53, "HSE06-D3(BJ)": 2.25, "ωB97M-V": 2.61, "spread": "0.36 eV (14%)"}, "vibrations": "calculated", "notes_on_the_results": {"doubts": ["An approximate top stands in for its transition state, so its rate is rough.", "Its top has no imaginary vibration among the atoms that were moved, so it's very flat, or needs more of the face to move.", "The layer is crowded, in that its weakest molecule gains 0.8 eV less than a lone one in r²SCAN+rVV10. Any one molecule's loss can relieve that, so a fast loss may only thin the layer.", "Some states of C₂H₃O₂* + H₂ → AcOH + H* were found at another of the layer's molecules than its first path, so the atoms that are listed for those may be a bystander's."]}}, "notes_on_the_results": {"doubts": ["At 200 °C, with the inhibitor at 100 Pa and what it gives off at 0.1 Pa, this layer's free energy is about 0.3 eV a cell above that of a layer of 7 molecules, by r²SCAN+rVV10 and a lone molecule's thermal terms. So it would fill only with more of the inhibitor, or less of that gas."]}}}, "precursor_on_a_full_layer": {"Ru(0001)": {"whole_molecule": {"held_by": "no bond or hydrogen bond, going by distances", "shortest_distances_Å": {"its O to an inhibitor's H": 2.69}, "height_of_its_Ru_above_the_undisturbed_layer's_highest_heavy_atom_Å": 4.0, "bader_charge_of_the_bound_molecule_e": -0.01, "binding_energy_eV": {"r²SCAN+rVV10": -0.39, "rev-vdW-DF2": -0.3, "optB88-vdW": -0.48, "spread": "0.18 eV (46%)"}, "vibrations": "estimated", "desorption": {"log10_rate_constant_per_second": {"r²SCAN+rVV10": ["at once", "at once", "at once"], "rev-vdW-DF2": ["at once", "at once", "at once"], "optB88-vdW": ["at once", "at once", "at once"]}}}, "fastest_reaction_by_r²SCAN+rVV10_at_250_C": {"equation": "[C₂H₃O₂]* + Ru(tmm)(CO)₃ → [C₂H₃O₂]Ru(tmm)(CO)₂* + CO, where the inhibitor's group is in square brackets", "doubts": ["Some of these results are doubtful; see the notes after them."], "sort": "an attack at a lone pair of the inhibitor's O", "lengths_at_its_top_Å": {"Ru–C, parting": 2.69, "Ru–O, forming": 2.68}, "barrier_eV": {"r²SCAN+rVV10": 2.38, "rev-vdW-DF2": 2.35, "optB88-vdW": 2.26, "spread": "0.12 eV (5%)"}, "reaction_energy_with_the_by_product_in_the_gas_eV": {"r²SCAN+rVV10": 1.54, "rev-vdW-DF2": 1.6, "optB88-vdW": 1.37, "spread": "0.23 eV (15%)"}, "desorption_barrier_of_the_by_product_eV": {"r²SCAN+rVV10": 0.13, "rev-vdW-DF2": 0.12, "optB88-vdW": 0.18, "spread": "0.06 eV (46%)"}, "vibrations": "estimated", "log10_prefactor_per_second_at_250_C": 12.8, "notes_on_the_results": {"doubts": ["Its saddle wasn't followed down to the reactants and the products."]}}, "log10_rate_of_the_fastest_reaction_per_site_per_second": {"r²SCAN+rVV10": [-24.2, -19.8, -16.7], "rev-vdW-DF2": [-24.9, -20.3, -17.2], "optB88-vdW": [-21.7, -17.7, -15.0], "spread": [3.2, 2.6, 2.2]}}, "HfO₂": {"cell": "1.19 nm², with 145 atoms in the slab and its layer, 1×1 k-points and a cutoff of 540 eV", "not_searched": ["The layer leaves no site for addition of the face's O–H to its tmm ligand and its Ru."], "whole_molecule": {"held_by": "no bond or hydrogen bond, going by distances", "shortest_distances_Å": {"its H to an inhibitor's O": 2.41}, "height_of_its_Ru_above_the_undisturbed_layer's_highest_heavy_atom_Å": 1.5, "bader_charge_of_the_bound_molecule_e": -0.01, "binding_energy_eV": {"r²SCAN+rVV10": -0.64, "rev-vdW-DF2": -0.57, "optB88-vdW": -0.82, "HSE06-D3(BJ)": -0.65, "ωB97M-V": -0.69, "spread": "0.25 eV (39%)"}, "vibrations": "estimated", "desorption": {"log10_prefactor_per_second_at_250_C": 17.6, "log10_rate_constant_per_second": {"r²SCAN+rVV10": [11.3, 12.5, "at once"], "rev-vdW-DF2": [12.1, "at once", "at once"], "optB88-vdW": [9.1, 10.7, 11.8], "HSE06-D3(BJ)": [11.2, 12.4, "at once"], "ωB97M-V": [10.6, 12.0, 12.8], "spread": [3.0, null, null]}}}, "fastest_reaction_by_r²SCAN+rVV10_at_250_C": {"equation": "[C₂H₃O₂]* + Ru(tmm)(CO)₃ → [C₂H₃O₂]Ru(tmm)(CO)₂* + CO, where the inhibitor's group is in square brackets", "doubts": ["Some of these results are doubtful; see the notes after them."], "sort": "an attack at a lone pair of the inhibitor's O", "lengths_at_its_top_Å": {"Ru–C, parting": 2.62, "Ru–O, forming": 2.63}, "barrier_eV": {"r²SCAN+rVV10": 1.93, "rev-vdW-DF2": 1.9, "optB88-vdW": 1.91, "HSE06-D3(BJ)": 1.97, "ωB97M-V": 1.89, "spread": "0.08 eV (4%)"}, "reaction_energy_with_the_by_product_in_the_gas_eV": {"r²SCAN+rVV10": 0.83, "rev-vdW-DF2": 0.86, "optB88-vdW": 0.66, "HSE06-D3(BJ)": 0.76, "ωB97M-V": 0.59, "spread": "0.27 eV (33%)"}, "desorption_barrier_of_the_by_product_eV": {"r²SCAN+rVV10": 0.24, "rev-vdW-DF2": 0.21, "optB88-vdW": 0.28, "HSE06-D3(BJ)": 0.23, "ωB97M-V": 0.27, "spread": "0.07 eV (29%)"}, "vibrations": "estimated", "log10_prefactor_per_second_at_250_C": 13.4, "notes_on_the_results": {"doubts": ["Its saddle wasn't followed down to the reactants and the products."]}}, "log10_rate_of_the_fastest_reaction_per_site_per_second": {"r²SCAN+rVV10": [-16.3, -13.3, -11.1], "rev-vdW-DF2": [-16.9, -13.7, -11.5], "optB88-vdW": [-13.9, -11.3, -9.5], "HSE06-D3(BJ)": [-16.7, -13.6, -11.4], "ωB97M-V": [-15.2, -12.4, -10.4], "spread": [3.0, 2.4, 2.0]}}}, "precursor_on_a_layer_with_one_molecule_missing": {"Ru(0001)": {"doubts": ["Some of these results are doubtful; see the notes after them."], "whole_molecule": {"held_by": "no bond or hydrogen bond, going by distances", "shortest_distances_Å": {"its C to an inhibitor's H": 2.66}, "height_of_its_Ru_above_the_undisturbed_layer's_highest_heavy_atom_Å": 2.7, "bader_charge_of_the_bound_molecule_e": -0.02, "binding_energy_eV": {"r²SCAN+rVV10": -0.47, "rev-vdW-DF2": -0.32, "optB88-vdW": -0.59, "spread": "0.27 eV (57%)"}, "vibrations": "estimated", "desorption": {"log10_rate_constant_per_second": {"r²SCAN+rVV10": ["at once", "at once", "at once"], "rev-vdW-DF2": ["at once", "at once", "at once"], "optB88-vdW": [11.9, 13.0, "at once"]}}}, "fastest_reaction_by_r²SCAN+rVV10_at_250_C": {"equation": "Ru(tmm)(CO)₃ → C₇H₅O₃Ru* + H*, by C–H scission", "doubts": ["Some of these results are doubtful; see the notes after them."], "sort": "scission of one of its C–H bonds", "lengths_at_its_top_Å": {"C–H, parting": 1.56}, "barrier_eV": {"r²SCAN+rVV10": 1.99, "rev-vdW-DF2": 2.15, "optB88-vdW": 2.32, "spread": "0.33 eV (17%)"}, "reaction_energy_eV": {"r²SCAN+rVV10": 1.07, "rev-vdW-DF2": 1.43, "optB88-vdW": 1.35, "spread": "0.36 eV (34%)"}, "vibrations": "estimated", "log10_prefactor_per_second_at_250_C": 11.5, "notes_on_the_results": {"doubts": ["By r²SCAN+rVV10 at 250 °C its H could return within a second, so its rate holds only if that H is carried off."]}}, "log10_rate_of_the_fastest_reaction_per_site_per_second": {"r²SCAN+rVV10": [-18.5, -15.4, -13.2], "rev-vdW-DF2": [-22.2, -18.3, -15.7], "optB88-vdW": [-21.0, -17.2, -14.5], "spread": [3.7, 2.9, 2.5]}, "other_reactions": [{"equation": "[C₂H₃O₂]* + Ru(tmm)(CO)₃ → [C₂H₃O₂]Ru(tmm)(CO)₂* + CO, where the inhibitor's group is in square brackets", "doubts": ["Its by-product was started where a simple model of dispersion holds it well, so it may bind more strongly elsewhere on the surface.", "Some of these results are doubtful; see the notes after them."], "r²SCAN+rVV10": {"reaction_energy_with_the_by_product_in_the_gas_eV": 1.53}, "notes_on_the_results": {"doubts": ["Its saddle wasn't followed down to the reactants and the products."]}}], "notes_on_the_results": {"doubts": ["The search moved inhibitors by up to 2.1 Å across the face, and the energies include that. No barrier to those moves was calculated, so the layer may block more than this shows."]}}, "HfO₂": {"cell": "1.19 nm², with 140 atoms in the slab and its layer, 1×1 k-points and a cutoff of 540 eV", "whole_molecule": {"held_by": "no bond or hydrogen bond, going by distances", "shortest_distances_Å": {"its H to an inhibitor's O": 2.38}, "height_of_its_Ru_above_the_undisturbed_layer's_highest_heavy_atom_Å": 2.1, "bader_charge_of_the_bound_molecule_e": 0.0, "binding_energy_eV": {"r²SCAN+rVV10": -0.52, "rev-vdW-DF2": -0.47, "optB88-vdW": -0.69, "HSE06-D3(BJ)": -0.56, "ωB97M-V": -0.56, "spread": "0.22 eV (42%)"}, "vibrations": "estimated", "desorption": {"log10_rate_constant_per_second": {"r²SCAN+rVV10": [12.7, "at once", "at once"], "rev-vdW-DF2": ["at once", "at once", "at once"], "optB88-vdW": [10.6, 12.0, 12.8], "HSE06-D3(BJ)": [12.3, "at once", "at once"], "ωB97M-V": [12.2, "at once", "at once"]}}}, "fastest_reaction_by_r²SCAN+rVV10_at_250_C": {"equation": "[C₂H₃O₂]* + Ru(tmm)(CO)₃ → [C₂H₃O₂]Ru(tmm)(CO)₂* + CO, where the inhibitor's group is in square brackets", "doubts": ["Some of these results are doubtful; see the notes after them."], "sort": "an attack at a lone pair of the inhibitor's O", "lengths_at_its_top_Å": {"Ru–C, parting": 2.73, "Ru–O, forming": 2.74}, "barrier_eV": {"r²SCAN+rVV10": 1.79, "rev-vdW-DF2": 1.79, "optB88-vdW": 1.71, "HSE06-D3(BJ)": 1.76, "ωB97M-V": 1.63, "spread": "0.16 eV (9%)"}, "reaction_energy_with_the_by_product_in_the_gas_eV": {"r²SCAN+rVV10": 0.77, "rev-vdW-DF2": 0.81, "optB88-vdW": 0.57, "HSE06-D3(BJ)": 0.69, "ωB97M-V": 0.51, "spread": "0.30 eV (39%)"}, "desorption_barrier_of_the_by_product_eV": {"r²SCAN+rVV10": 0.19, "rev-vdW-DF2": 0.17, "optB88-vdW": 0.25, "HSE06-D3(BJ)": 0.2, "ωB97M-V": 0.21, "spread": "0.08 eV (42%)"}, "vibrations": "estimated", "log10_prefactor_per_second_at_250_C": 13.4, "notes_on_the_results": {"doubts": ["Its saddle wasn't followed down to the reactants and the products.", "Other bonds changed too, or an inhibitor was pushed up, and the energies include that."]}}, "log10_rate_of_the_fastest_reaction_per_site_per_second": {"r²SCAN+rVV10": [-16.1, -13.1, -11.0], "rev-vdW-DF2": [-16.7, -13.5, -11.4], "optB88-vdW": [-13.0, -10.6, -8.9], "HSE06-D3(BJ)": [-15.3, -12.4, -10.5], "ωB97M-V": [-13.8, -11.2, -9.4], "spread": [3.7, 2.9, 2.5]}, "other_reactions": [{"equation": "O–H* + Ru(tmm)(CO)₃ → O–Ru(CO)₃(tmm·H)*", "doubts": ["Some of these results are doubtful; see the notes after them."], "notes_on_the_results": {"doubts": ["At 250 °C its product mostly falls back.", "Its saddle wasn't followed down to the reactants and the products.", "The search drew one of the face's own O atoms 2.7 Å up, and the energies include that. No barrier to that was calculated.", "The search drew one of the face's own O atoms 2.7 Å up in the products, and the energies include that. No barrier to that was calculated.", "Other bonds changed too, or an inhibitor was pushed up, and the energies include that."]}}]}}, "comparison": {"about": "These are calculated steps on ideal slabs, and no forecast of whether or where a film grows, even where the methods agree. A rule that we built on such steps called 22 of 50 published cases of selective deposition rightly (44%), where always saying “no selectivity” gets 25. What follows comes from the same states as the rates above. The precursor's uptake is how often an empty site gains it for at least a second. Where the bound molecule stays that long, every collision is assumed to count, less any that a calculated saddle before that state turns back. Otherwise it's the collisions times the chance of its likeliest reaction that leaves its central atom there. It has a range where a product can fall back or carry that atom off, or where the whole molecule, if it ignored its neighbours, would fill most sites but leaves within a second, as the further step that uses that state up takes a second or no time. Where r²SCAN+rVV10 has a by-product leave within that second, its calculated exit is the further step, and gives no range. By our own criterion the inhibitor stays where a lone molecule takes the layer's form within 100 s at 100 Pa, and then can't return to the gas within a second. A form that loses an H to a metal, or an acidic one to a bare metallic nitride's N or a metal's adsorbed O (whose hop to the metal is assumed), stays instead unless it's over 0.2 eV uphill in free energy, with that H adsorbed or gone as H₂ at 0.1 Pa, and always where we lack the H's energy. The layer is then taken to be complete, unless heat removes one of its molecules, or takes one over the top of a scission on a metal (other than a β hydrogen's), within a second, which may only thin it, and the precursor then has no rate. Nor has it where a form that wouldn't last crosses such a top, or loses one of two fragments other than H, sooner than it returns to the gas. Otherwise, where no form stays the surface is taken to be clean, though a few molecules may still break there, and where only another form does, whose layer wasn't calculated, the precursor has no rate. A layer is full by our own cut-off on what a further molecule gains, and a missing molecule's site is as it was before the inhibitor came. Further bonds, cross-links and reactions of a molecule's leftover ligands are left out, and only a few sorts of loss were searched. A form that has given off a by-product is assumed not to return, though on a hydroxylated oxide it might, by taking a neighbouring OH's proton.", "the_inhibitor's_fate": {"Ru(0001)": {"note": "These leave out a possible way of decomposing, which wasn't searched.", "r²SCAN+rVV10": ["stays", "stays", "stays"], "rev-vdW-DF2": ["stays", "stays", "stays"], "optB88-vdW": ["stays", "stays", "stays"]}, "HfO₂": {"note": "These leave out its decomposition, which has no calculated rate.", "r²SCAN+rVV10": ["stays but may not fill its layer", "stays but may not fill its layer", "stays but may not fill its layer"], "rev-vdW-DF2": ["stays but may not fill its layer", "stays but may not fill its layer", "stays but may not fill its layer"], "optB88-vdW": ["stays", "stays", "stays"], "HSE06-D3(BJ)": ["stays but may not fill its layer", "stays but may not fill its layer", "stays but may not fill its layer"], "ωB97M-V": ["stays but may not fill its layer", "stays but may not fill its layer", "stays"]}}, "log10_of_the_precursor's_uptake_on_Ru(0001)_over_that_on_HfO₂": {"without the inhibitor": {"r²SCAN+rVV10": ["10.0 to 11.7", "9.2 to 12.1", "8.6 to 10.8"], "rev-vdW-DF2": ["12.8 to 15.3", "11.4 to 13.8", "10.5 to 12.3"], "optB88-vdW": ["9.5 to 11.4", "8.8 to 10.8", "8.3 to 9.8"], "spread": [3.9, 3.0, 2.5]}}, "at_250_C": {"the inhibitor": "By r²SCAN+rVV10, on Ru(0001) the inhibitor stays, and on HfO₂ it stays but may not fill its layer. On Ru(0001) the layer may decompose far sooner than calculated, by a scission that wasn't searched. On HfO₂ the full layer's free energy is about 0.3 eV a cell above that of 7 of its 8 molecules, with its by-product at 0.1 Pa, so it may not fill. On HfO₂ no rate is given for the layer's loss by heat. The film's own surface is like Ru(0001), so in this model further doses of the inhibitor would fare on the film as they do there.", "without the inhibitor": "By r²SCAN+rVV10, on Ru(0001) the precursor binds by 4.2 eV and stays, and is assumed to be taken up at every collision, which is an upper limit, as any barrier on its way in is left out. On Ru(0001) its bound state already has a bond far longer than in the gas, and so is partly reacted. On HfO₂ the precursor is taken up by reacting (Ru(tmm)(CO)₃ → Ru(tmm)(CO)₂* + CO), at about 10^-8 s⁻¹, or at about 10^-5 s⁻¹ if the product of another path (O–H* + Ru(tmm)(CO)₃ → O–Ru(CO)₃(tmm·H)*), which can fall back, is used up at once. Its calculated uptake is at least tenfold faster on Ru(0001) by all 3 methods."}}, "run_times": {"about": "Measured hours of all the calculations that this pair draws on, most of which other records share. A card is a GPU.", "programs": ["dft", "dft", "PET-MAD-S 1.6.0", "dft-python", "simple-dftd3 1.7"], "r²SCAN+rVV10": {"core_hours": 1783.68, "card_hours": 0.59}, "rev-vdW-DF2": {"core_hours": 272.83}, "optB88-vdW": {"core_hours": 276.21}, "HSE06-D3(BJ)": {"core_hours": 69.46, "card_hours": 0.21}, "ωB97M-V": {"core_hours": 249.67, "card_hours": 0.47}, "searches, and other runs": {"core_hours": 817.6, "card_hours": 0.35}}}